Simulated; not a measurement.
{"formula": "Tl2AgU2Se6", "space_group": "C2/m", "property": "orbital make-up of the electronic states", "method": {"name": "r²SCAN+rVV10, with Löwdin's projections of the states", "program": "our DFT code", "known_error": "In our tests on 61 crystals, our DFT code and VASP agreed within 0.05 eV on a centre and 1 point on a share nine times in ten, but another choice of orbitals often changes a share by 10 to 60% of itself, and typically moves a centre by 0.1 eV, or by 0.3 for an early metal's d and 0.7 for a metal's p."}, "notes": ["Our DFT code projects the states on free atoms' orbitals, made orthogonal by Löwdin's method, and our own script averages over energy, so counts and shares are approximate.", "A shell's centre is the mean energy of the middle 80% of its filled states, over all its element's atoms, and its marks are the means around their 10% and 90% points. Its count includes its share of the bonds, so a formally empty shell has one too.", "Energies are from the Fermi level, and states are counted down to −12 eV, or −17 for Tl 6s, Tl 6p, U 6d and Se 4p. A shell may have gaps between its marks, so its centre is a mean and needn't be a level. Weight in a distant band can pull a mark far out, and the centre too.", "In reality the 5f states of U are much changed by spin–orbit coupling and by correlation, which are left out, so their figures are only a rough guide.", "Densities of states are of both spins, and are converged to about 5%, except beside narrow peaks and in dips. Those at the Fermi level are averaged over about 0.1 eV, so beside a steep edge they take in its tail.", "The rest of the states lies in shells that aren't named, such as most elements' outer s, or in no orbital, as between the atoms. Most metals' empty p shells aren't projected on, so their neighbours' counts and shares take in part of that weight.", "The d shell of U is wide enough to take in part of the neighbours' states, so its weight in the filled states and at the Fermi level can be too high.", "These states are calculated without spin–orbit coupling, which would split Se 4p and Tl 6p.", "The remaining notes are on the crystal's structure and ground state.", "A partly filled 5f shell has several states in r²SCAN, and a calculation can end in one that is up to 0.1 eV per atom above the lowest, with another gap and another ranking of the magnetic orders.", "The ground state's moments on uranium are the spins alone, without the orbital moments that spin–orbit coupling brings. The real moments on uranium, and their order, may be quite different, or they may vanish.", "r²SCAN+rVV10 can give a metal moments that are too large, or that the real one lacks, and can choose the wrong order."], "values": {"filled_shells": {"Tl 6s": {"electrons_per_atom": 1.9, "centre_eV": -4.82, "lower_mark_eV": -6.2, "upper_mark_eV": -1.4}, "Tl 6p": {"electrons_per_atom": 0.9, "centre_eV": null, "lower_mark_eV": null, "upper_mark_eV": -1.7}, "Ag 4d": {"electrons_per_atom": 9.9, "centre_eV": -3.62, "lower_mark_eV": -4.2, "upper_mark_eV": -2.1}, "U 6d": {"electrons_per_atom": 2.5, "centre_eV": null, "lower_mark_eV": null, "upper_mark_eV": -1.8}, "U 5f": {"electrons_per_atom": 2.8, "centre_eV": -1.18, "lower_mark_eV": -2.5, "upper_mark_eV": -0.3}, "Se 4p": {"electrons_per_atom": 4.4, "centre_eV": -2.64, "lower_mark_eV": -4.4, "upper_mark_eV": -1.2}}, "states_at_the_fermi_level_per_eV_per_atom": 0.15, "mean_states_per_eV_per_atom_in_ranges_from_the_fermi_level": {"−1.5 to 0 eV": 0.56, "−0.3 to 0 eV": 0.24, "0 to 0.3 eV": 0.17, "0 to 1.5 eV": 0.92}, "shares_at_the_fermi_level_percent": {"U 5f": 78, "Se 4p": 11, "U 6d": 7, "Tl 6p": 1, "Tl 6s": 1, "the rest": 3}, "states_at_the_fermi_level_per_eV_per_atom_of_its_element": {"Tl 6s": 0.005, "Tl 6p": 0.008, "Ag 4d": 0.008, "U 6d": 0.061, "U 5f": 0.65, "Se 4p": 0.03}}, "structure": {"cell": {"a": 7.053, "b": 12.224, "c": 7.984, "beta": 105.9}, "sites": [["Tl", "4g", 0, 0.1587, 0], ["Ag", "2c", 0, 0, 0.5], ["U", "4h", 0, 0.3328, 0.5], ["Se", "4i", 0.2831, 0, 0.298], ["Se", "8j", 0.2408, 0.1771, 0.7097]], "relaxed_in": "r²SCAN+rVV10", "starting_structure": "a calculated one from the Alexandria database"}, "ground_state": {"method": "r²SCAN+rVV10", "program": "our DFT code", "energy_above_hull_meV_per_atom": 49, "magnetic_order": "antiferromagnetic"}, "notes_on_the_results": {"notes": ["Part of Tl 6p lies far down, among the s bands, which pull its lower mark down to −12.7 eV, and can pull its centre too, which comes out at −4.64 eV, so neither is given as a value.", "Part of U 6d lies far down, among the s bands, which pull its lower mark down to −12.8 eV, and can pull its centre too, which comes out at −4.42 eV, so neither is given as a value.", "Within 1.5 eV of the Fermi level the density of states, per eV and atom and averaged over about 0.1 eV, is highest (2.27) at +1.40 eV. Unaveraged, it is under 0.002, as in a gap or a very light band, from about −0.67 to −0.32 eV.", "The remaining notes are on the crystal's structure and ground state.", "The ground state's Fermi level lies about 0.3 eV above a gap of about 0.4 eV, with 2 electrons between them for every 22 atoms. r²SCAN puts the filled 5f levels of uranium too high and the empty ones too low, which can close a gap."]}, "run_times": {"this_property": ["Our DFT code, r²SCAN+rVV10 single point with density of states (22 atoms, 45 k-points, 490-point k-mesh for the density of states, spin-polarised): 13 min on 16 vCPUs (Intel Xeon)."]}}